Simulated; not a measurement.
{"material": "amorphous Zr₈₀Mg₁₂Sr₈ oxynitride with 6% N", "nominal_atomic_percent": {"Mg": 4.37, "N": 3.82, "O": 59.79, "Sr": 2.91, "Zr": 29.12}, "how_its_cells_were_made": "The learned potential PET-MAD-S 1.6 cooled 6 melts of about 102 atoms (starting temperature 3700 to 4400 K) at 87 to 730 K/ps, with its pressure corrected to DFT's, to 45% of their starting temperature, and then to 300 K in a few ps. VASP, in r²SCAN+rVV10 without spin, then relaxed each glass's atoms and volume at 0 K. Springs kept the hot anions from pairing. So fast a quench leaves more disorder than a real glass has, and the composition may really crystallise or unmix.", "cell": "Number 1 of 6. One cell's values scatter about the glass's.", "atoms_in_the_cell": {"Mg": 4, "N": 4, "O": 59, "Sr": 3, "Zr": 29}, "structure": {"method": "A learned potential's quench, last relaxed in r²SCAN+rVV10 by our DFT code.", "cubic_cell_side_angstrom": 10.887, "positions_angstrom": {"Mg": [[0.41, 7.13, 10.53], [5.36, 5.73, 9.32], [9.94, 9.71, 3.78], [2.56, 3.7, 2.77]], "N": [[6.04, 9.88, 8.09], [7.25, 1.73, 9.39], [4.59, 2.85, 0.44], [1.82, 0.16, 0.81]], "O": [[1.6, 4.46, 6.94], [5.43, 5.98, 2.59], [5.02, 1.87, 7.52], [7.9, 6.57, 5.06], [3.14, 1.59, 3.32], [7.73, 4.19, 3.35], [0.89, 2.78, 3.6], [2.28, 10.07, 4.46], [6.58, 7.24, 9.25], [8.09, 6.68, 2.39], [3.39, 0.19, 9.05], [7.59, 3.48, 0.9], [6.25, 3.3, 5.7], [5.45, 3.88, 8.75], [9.61, 7.88, 9.91], [5.38, 7.66, 4.62], [3.22, 7.61, 3.09], [5.19, 0.16, 0.15], [8.71, 2.95, 6.52], [9.64, 0.96, 0.63], [3.98, 8.41, 10.43], [8.71, 9.2, 2.27], [10.59, 5.21, 3.38], [8.57, 8.91, 4.86], [4.71, 5.48, 0.21], [6.19, 9.78, 3.41], [3.76, 10.0, 2.28], [6.17, 8.07, 1.1], [4.4, 3.97, 3.48], [10.67, 9.52, 6.09], [2.57, 5.42, 1.58], [10.25, 3.45, 1.02], [4.42, 5.43, 6.12], [0.41, 8.27, 3.43], [2.23, 0.35, 6.69], [3.66, 8.96, 6.42], [0.97, 7.22, 6.37], [8.69, 3.97, 8.97], [8.73, 7.76, 7.45], [1.62, 8.25, 0.86], [8.27, 5.84, 0.0], [7.32, 5.24, 7.33], [0.84, 10.42, 8.78], [2.16, 5.34, 4.15], [1.4, 5.5, 10.05], [2.1, 2.78, 1.05], [10.68, 2.24, 9.03], [0.53, 2.29, 6.33], [7.73, 9.63, 10.59], [2.79, 2.86, 8.96], [1.68, 8.1, 8.78], [3.5, 5.47, 8.63], [5.74, 1.94, 2.68], [10.46, 5.67, 8.31], [4.85, 0.29, 5.22], [9.95, 5.05, 5.85], [0.31, 0.28, 3.19], [3.17, 2.7, 5.61], [10.43, 6.55, 1.26]], "Sr": [[7.29, 0.23, 1.66], [6.24, 7.56, 6.84], [9.08, 9.98, 8.61]], "Zr": [[0.38, 1.69, 1.58], [4.97, 2.22, 4.53], [8.53, 6.19, 8.92], [1.74, 9.64, 2.47], [4.48, 10.71, 7.21], [4.38, 9.42, 4.19], [10.27, 3.69, 7.62], [5.19, 1.74, 9.66], [3.73, 1.13, 1.43], [9.74, 7.53, 5.85], [7.05, 3.09, 7.76], [8.87, 2.55, 10.48], [9.05, 4.96, 1.83], [1.74, 1.18, 4.82], [1.55, 9.16, 6.85], [5.89, 9.19, 9.99], [2.28, 9.62, 10.18], [7.94, 4.59, 5.28], [7.27, 8.04, 3.58], [2.93, 4.34, 10.67], [1.52, 1.38, 8.29], [1.62, 6.13, 8.1], [1.05, 6.55, 2.58], [0.72, 4.25, 4.97], [4.17, 5.96, 4.21], [3.83, 3.84, 7.27], [8.41, 7.9, 0.71], [4.36, 7.21, 1.27], [5.81, 3.94, 1.8]]}}, "density": {"method": "The volume that VASP's r²SCAN+rVV10 gave after the learned potential's quench.", "known_error": "It was 4% from the measured density (root mean square) in 45 oxide glasses and dense films.", "g_per_cm3": 5.15}, "thermal_conductivity": {"method": "Calculated by the harmonic theory of Allen and Feldman, in r²SCAN+rVV10 without spin, by our plane-wave PAW DFT code. That relaxed the cell's atoms again at its volume, to 0.003 eV/Å, and found its force constants by perturbation theory, at 500 eV and Γ. They were interpolated to 4×4×4 wavevectors, with the long-ranged forces of the Born charges. A mode's diffusivity sums its couplings to the others by the heat flux, and we gave that sum's delta function a Gaussian's standard deviation of 1.2 meV, which is four spacings of the lower half of the modes. The modes have Bose–Einstein statistics, and the structure is frozen at every temperature. Anharmonicity, the long free paths of sound waves, any electrons' heat and a film's interfaces are left out.", "known_error": "It usually reads low, and it failed its check on films. For about 55 bulk oxide glasses at room temperature, it gave a median 0.8 of the measured value, and 0.65 to 1.1 for eight in ten. About a quarter of those were measured as diffusivities, which we multiplied by our own heat capacities. For 19 oxide and nitride films the median was 0.8 too, but that range was 0.5 to 1.6, and it predicted the changes between one laboratory's films no better than assuming none. In–Zn and In–Ga–Zn oxides read 0.45 to 0.75, and no oxide of Hf or Zr could be checked. Other temperatures are nearly unchecked, and the cold values can be much lower still, as Si₃N₄'s was at 100 K.", "at_300_k_w_per_m_k": 0.966, "along_x_y_and_z_at_300_k_w_per_m_k": [0.88, 0.896, 1.12], "by_temperature_w_per_m_k": {"100 K": 0.462, "150 K": 0.661, "200 K": 0.802, "250 K": 0.899, "300 K": 0.966, "400 K": 1.05, "500 K": 1.09, "600 K": 1.12}}, "dielectric_response": {"method": "Perturbation theory in r²SCAN+rVV10 by our DFT code, on a shifted 2×2×2 mesh, with the ions' part from the harmonic modes at Γ. One soft mode can dominate that part in a cell.", "known_error": "These weren't themselves checked against measurements. In 356 oxide cells both constants were a median 2% above those of a method in VASP, whose static constant erred by about 25% against measured oxides. That one was 1.6 to 1.8 times too high for five of nine films with much La or Zr, and only 0.4 to 0.6 of the four highest measured constants, those of Nb₂O₅, SrTa₂O₆, LaLuO₃ and a bismuth borate.", "electronic_dielectric_constant": 4.56, "static_dielectric_constant": 21.8, "mean_born_charges_e": {"Mg": 2.11, "N": -3.12, "O": -2.51, "Sr": 2.63, "Zr": 4.97}}, "notes_on_the_results": {"remarks": ["1 of the 6 melts showed Bragg peaks at first, and ended amorphous only when cooled again, faster."]}, "run_times": ["r²SCAN+rVV10 relaxation, perturbation theory with a field and Allen–Feldman sums in our DFT code (99 atoms): 575 s on 16 vCPUs (AMD EPYC)."]}